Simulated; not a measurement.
{"formula": "KTl3Br4", "space_group": "Cmmm", "property": "electric field gradients and quadrupole couplings", "method": {"name": "r²SCAN+rVV10", "program": "dft", "known_error": "In our tests on 74 crystals, 83 quadrupole couplings of various elements lay typically 10% from the measured ones, and within 25% four times in five, though small ones can be far off."}, "notes": ["The gradients are for atoms at rest. Vzz is the tensor's principal value of largest size. A coupling is the size of eQVzz/h, for the isotope's tabulated quadrupole moment Q (Stone, IAEA, INDC(NDS)-0833, 2021). A site's number counts its element's sites in the structure's order.", "Spin–orbit coupling is left out, which can move the gradients at and beside Tl. In our tests it moved some heavy elements' by next to nothing, and Bi's in Bi₂Se₃ by over half.", "We haven't compared a gradient at Tl1 and Tl2 with measurement, so the known error doesn't cover it.", "The remaining notes are on the crystal's structure and ground state.", "Without spin–orbit coupling, the gap in r²SCAN+rVV10 of a halide of Tl or Pb is typically about 10% too narrow.", "With spin–orbit coupling a gap in r²SCAN+rVV10 is usually too narrow, so it needn't be nearer the real one than the gap without."], "structure": {"cell": {"a": 9.35, "b": 13.176, "c": 4.644}, "sites": [["K", "2a", 0, 0, 0], ["Tl", "2b", 0.5, 0, 0], ["Tl", "4f", 0.25, 0.25, 0.5], ["Br", "4h", 0.2451, 0, 0.5], ["Br", "4i", 0, 0.2473, 0]], "relaxed_in": "r²SCAN+rVV10", "starting_structure": "a calculated one from the Alexandria database"}, "values": {"sites": {"K": {"Vzz_1e21_V_per_m2": 0.027, "asymmetry": 0.49, "isotope": "39K", "quadrupole_coupling_size_MHz": 0.039, "highest_NQR_line_MHz": 0.02}, "Tl1": {"Vzz_1e21_V_per_m2": -0.6, "asymmetry": 0.0}, "Tl2": {"Vzz_1e21_V_per_m2": -0.64, "asymmetry": 0.22}, "Br1": {"Vzz_1e21_V_per_m2": 2.46, "asymmetry": 0.26, "Vzz_axis": "along b (towards a neighbouring Tl)", "isotope": "79Br", "quadrupole_coupling_size_MHz": 18.4, "highest_NQR_line_MHz": 9.3}, "Br2": {"Vzz_1e21_V_per_m2": -2.42, "asymmetry": 0.09, "Vzz_axis": "along b (along its bonds to K and Tl)", "isotope": "79Br", "quadrupole_coupling_size_MHz": 18.1, "highest_NQR_line_MHz": 9.05}}}, "ground_state": {"method": "r²SCAN+rVV10", "program": "dft", "energy_above_hull_meV_per_atom": 26, "magnetic_order": "none"}, "notes_on_the_results": {"notes": ["By Löwdin's projections, Br1's p orbital along the axis of Vzz holds 1.79 electrons, and the two across it 1.85 each on average; Br2's p orbital along the axis of Vzz holds 1.85 electrons, and the two across it 1.79 each on average. These counts move charge from anions to cations, so they compare only between sites with like neighbours, and to about 0.03 electron. In our tests an imbalance of under 0.2 electron followed the gradient poorly."]}, "run_times": {"this_property": ["r²SCAN+rVV10 single point with electric field gradients (8 atoms, 128 k-points): 19 s on 4 vCPUs (Intel Xeon).", "r²SCAN+rVV10 single point (8 atoms, 128 k-points): 24 s on 4 vCPUs (Intel Xeon).", "Together these used 2.9 vCPU-minutes."]}}